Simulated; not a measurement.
{"formula": "GaV2O5", "space_group": "P-1", "property": "surface energy and band edges", "of": {"face": "(0 1 0)", "terminations": ["2 O, with 2 O at 0.37 Å and 2 Ga at 0.99 Å beneath it as cut", "2 O, with V2O2 at 1.11 Å beneath it as cut"]}, "method": {"name": "r²SCAN on a slab", "program": "dft", "known_error": "We haven't tested such a face's values against measurement."}, "notes": ["The slab was started in the crystal's magnetic order, and no other was tried at the face.", "The surface stress is rough: in our test on one face of a metal, it went from 0.8 to 1.9 N/m with the mesh and the thickness.", "The moments are sizes, for each element's outermost atoms, however deep those lie. Each is within a sphere whose radius is about 0.4 of its atom's shortest bond, so a change in that bond at the face changes the value by that alone.", "The cut breaks 10.8 V–O (1.76 to 2.01 Å) bonds per nm², for the two new faces together.", "The slab's two sides differ, so its energy and stress are their means, and any pair of numbers is in the order of the terminations.", "The slab's atoms weren't shaken in DFT, so any distortion that orders the orbitals at the face may have been missed. In our tests with a U on six faces whose ions have a choice of orbitals, shaking lowered two surface energies, by 12 and 23%.", "The slab is bare and stoichiometric. A learned potential (PET-OMat) chose its cut and starting positions, from which r²SCAN relaxed it, with its middle held. A reconstruction may have been missed.", "The remaining notes are on the crystal's structure and ground state.", "r²SCAN can choose the wrong magnetic order, or give one to a crystal that really has none."], "caution": "Some of these results are doubtful; see the notes after them.", "structure": {"cell": {"a": 5.992, "b": 8.985, "c": 9.774, "alpha": 94.9, "beta": 107.94, "gamma": 99.59}, "sites": [["Ga", "2i", 0.0596, 0.6888, 0.2755], ["Ga", "2i", 0.21, 0.6187, 0.6129], ["Ga", "2i", 0.4395, 0.3114, 0.7236], ["V", "1a", 0, 0, 0], ["V", "1d", 0.5, 0, 0], ["V", "2i", 0.0671, 0.9701, 0.6509], ["V", "2i", 0.1368, 0.646, 0.9484], ["V", "2i", 0.2874, 0.3787, 0.3851], ["V", "2i", 0.3666, 0.3529, 0.0521], ["V", "2i", 0.4327, 0.0303, 0.3498], ["O", "2i", 0.0075, 0.2406, 0.3903], ["O", "2i", 0.0601, 0.3998, 0.9182], ["O", "2i", 0.0833, 0.5438, 0.4001], ["O", "2i", 0.115, 0.0224, 0.2179], ["O", "2i", 0.1465, 0.1981, 0.6934], ["O", "2i", 0.1873, 0.3781, 0.1843], ["O", "2i", 0.2056, 0.8466, 0.9886], ["O", "2i", 0.2496, -0.0002, 0.4992], ["O", "2i", 0.2919, 0.1514, 0.0105], ["O", "2i", 0.3161, 0.6259, 0.8179], ["O", "2i", 0.3539, 0.8013, 0.3069], ["O", "2i", 0.3854, 0.978, 0.7819], ["O", "2i", 0.4117, 0.4585, 0.6003], ["O", "2i", 0.4413, 0.6002, 0.0826], ["O", "2i", 0.4956, 0.7595, 0.6091]], "relaxed_in": "r²SCAN", "starting_structure": "a calculated one from the Materials Project", "slab": {"atoms": 192, "thickness_A": 17.5, "surface_cell": {"a": 5.99, "b": 18.6, "gamma": 89.9}}}, "values": {"mean_surface_energy_J_per_m2": 1.14, "ionisation_energy_eV": null, "electron_affinity_eV": null, "work_function_eV": [6.07, 4.49], "mean_tensile_surface_stress_averaged_over_directions_N_per_m": 1.0, "outer_atoms_move_out_from_slab_middle_A": [{"O": 0.09}, {"O": -0.17}], "moment_within_spheres_of_topmost_atoms_μB": [{"V": 1.47}, {"V": 1.42}], "their_moment_within_spheres_in_the_crystal_μB": [{"V": 1.04}, {"V": 1.04}]}, "ground_state": {"method": "r²SCAN", "program": "dft", "energy_above_hull_meV_per_atom": 11, "magnetic_order": "antiferromagnetic"}, "notes_on_the_results": {"notes": ["The slab has no gap. That may be because its faces have states of their own or charge passes between them, but also because its d or f electrons have filled other orbitals than in the crystal, so all its values are doubtful.", "A thicker slab gave no result, so no band edges are given, and its other values are from one thin slab alone. A run needed more time or memory than it was given.", "In r²SCAN+U (U = 1 eV on V) the crystal has a gap of 0.12 eV. Here it's relaxed and cut without the U, which our slabs keep only for closed shells, or for magnets with a clear gap. The slab's d or f electrons may still have settled in other orbitals than the crystal's, which isn't checked directly.", "Another cut of this face gives 1.14 J/m².", "The remaining notes are on the crystal's structure and ground state.", "Without a U, the gap in r²SCAN of a compound with moments on an open d shell can be several times too narrow."]}, "run_times": {"this_property": ["The learned potential PET-OMat, first guess at the structure, which DFT may not use (96 atoms): 17 s on 4 vCPUs (AMD EPYC).", "The learned potential PET-OMat, screening and relaxations of candidate slabs, 5 runs: from 12 s (at most 96 atoms) to 15 min (at most 200 atoms, 6 faces) on 16 vCPUs (AMD EPYC), summing to 31 min.", "r²SCAN single point, 6 runs (spin-polarised, cell with vacuum): from 11 min (288 atoms, 10 k-points) to 52 min (288 atoms, 30 k-points) on 32 vCPUs, summing to 2.4 h.", "r²SCAN single point, 9 runs (spin-polarised): from 92 s (96 atoms, 40 k-points) to 18 min (288 atoms, 10 k-points, cell with vacuum) on 16 vCPUs (AMD EPYC), summing to 68 min.", "r²SCAN single point, out of memory, 3 runs (288 atoms, spin-polarised, cell with vacuum): from 22 s (40 k-points) to 54 s (30 k-points) on 16 vCPUs (AMD EPYC), summing to 1.8 min.", "r²SCAN relaxation in a fixed cell, 5 runs (spin-polarised, cell with vacuum): from 7.4 min (96 atoms, 8 k-points, 14 steps) to 25 min (192 atoms, 8 k-points, 10 steps) on 16 vCPUs (AMD EPYC), summing to 77 min.", "r²SCAN relaxation in a fixed cell, 6 runs (spin-polarised, cell with vacuum): from 11 min (192 atoms, 21 k-points, 6 steps) to 30 min (288 atoms, 21 k-points, 7 steps) on 32 vCPUs, summing to 2.0 h.", "r²SCAN single point with band energies, 3 runs (spin-polarised): from 19 s (96 atoms, 6 k-points, bands at 1 k-point) to 24 min (288 atoms, 10 k-points, bands at 14 k-points, cell with vacuum) on 16 vCPUs (AMD EPYC), summing to 25 min.", "HSE06 single point with band energies, 2 runs (96 atoms, 6 k-points, bands at 3 k-points, spin-polarised): 2.8 to 4.5 min each on 32 vCPUs.", "PBEsol+U single point, 2 runs (96 atoms, 3 k-points, spin-polarised): 15 to 21 s each on 16 vCPUs (AMD EPYC).", "PBEsol+U search for the lowest filling of the orbitals (96 atoms, 3 k-points, spin-polarised, light settings): 12 min on 16 vCPUs (AMD EPYC).", "HSE06 single point (96 atoms, 8 k-points, spin-polarised, cell with vacuum): 19 min on 32 vCPUs (AMD EPYC).", "Together these used 215 vCPU-hours.", "These runs were for 5 cuts of its faces together."]}}